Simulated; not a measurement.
{"fragment": "RhH(CO)4", "formula": "RhC4HO4", "covered_by": "CO*, 8 in the cell, or 7.9 a nm²", "face": "Rh(111)", "about": "Part of a network of reactions for the thermal atomic layer deposition of Rh on itself. The slab was cut from the crystal at rev-vdW-DF2's lattice (a = 3.811 Å), and is 6.6 Å thick, with its lowest 50% of atoms held. In rev-vdW-DF2's tests of this slab with Cl, CO and an adatom, a finer k-mesh than the energies' moved an energy of adsorption by up to 0.01 eV (0.6%), a wider cell (where the site was the same) by 0.04 eV (2.1%), and more held layers by 0.06 eV (3.0%), where the percentages are of those energies' mean size. The clean slab has no moment in rev-vdW-DF2, but r²SCAN+rVV10 has a magnetic state that is 3 meV an atom lower, which isn't used.", "method": "Plane-wave PAW DFT in our DFT code. rev-vdW-DF2 made the structures and vibrations, from starts that learned potentials proposed, and r²SCAN+rVV10, optB88-vdW and RPBE are single points on those structures. optB88-vdW is close kin to rev-vdW-DF2, so their agreement shows little. RPBE has no dispersion, so it binds large fragments too weakly, to the slab and to each other. A star marks what is adsorbed. Energies are electronic, with no zero-point energy unless they say so. PET-MAD ran with D3 dispersion. The slab is Rh64, with its lowest 32 atoms held, in a cell of 1.01 nm² by 25 Å, with a dipole correction. Its k-mesh is 2×2 shifted for structures and 3×3 shifted for energies, which are extrapolated from a Gaussian smearing of 0.2 eV. Each energy had a search for lower electronic states. rev-vdW-DF2's also tested for a magnet, and the other methods have spin only where it found one. In a bond or a structure the slab's atoms are marked (s) and the layer's (l), and z is from the slab's highest atom under the layer alone. Atoms count as bonded within 1.22 times the sum of their covalent radii plus 0.1 Å, and hollows of different stacking aren't told apart. Wavenumbers are with the slab held still, so by the reduced mass the stretch of a bond to one of its atoms is too low, by up to about half where that atom is much the lighter. The layer is held still too, so the stretch of a heavy atom's bond to one of its light atoms can be several times too low. The layer's copies are spectators, and whatever the equation names is added to them. Every structure has that same count, which stay whole on the slab but are arranged anew, and its energy is taken against the layer alone, as its own search arranged it, which needn't be the lowest way. What is added can squeeze the spectators into the rest of a small cell, which can cost more than on a wide face at this coverage. Only a metal atom that is added, bare or in a complex, may bond to spectators, and not if one of its ligands is their like. Any other bond to one counts as another species, and so as another step. Whether such a layer would form, or last at a process's temperature, isn't tested here.", "the_layer_alone_in_rev-vdW-DF2": {"copies_by_their_bonds": {"C to 3 Rh": 8}}, "known_errors": ["Against 9 binding energies of H, O and small molecules on Ru, Rh and Ir, derived from measurements, the mean absolute error was 0.33 eV (29% of the mean size) in rev-vdW-DF2, 0.49 (43%) in r²SCAN+rVV10, 0.33 (29%) in optB88-vdW and 0.29 (25%) in RPBE. In rev-vdW-DF2, all of them were too strong. RPBE's error is mostly that of NH₃ and two alkanes, which it binds too weakly or not at all. In rev-vdW-DF2, 7 differences between them of over 0.2 eV (0.61 on average) were 25% off, and 100% had the right sign. So rev-vdW-DF2 missed our pass mark (0.2 eV and 25%, with differences under 50% off and 85% right in sign). Trends between faces are barely tested. No measured case had a halogen, a precursor or a large ligand, or was on Mo or a compound.", "In all 26 whole reactions that were checked against tabulated enthalpies (of metal halides, carbonyls and RuO₄), all four methods put the way from the gaseous precursor to the film too far uphill, by a mean 1.6 to 1.9 eV a molecule (47% to 57% of the mean size). Their spread doesn't show this error, and how it's shared among the steps is unknown.", "That check is of clean faces. Among spectators only two values were checked, water's binding among O on Ru and CO's barrier to burning among O on Rh (with 0.44 of a layer, against the measured 0.5), and the mean absolute error was 0.18 eV (20% of the mean size) in rev-vdW-DF2, 0.33 (37%) in r²SCAN+rVV10, 0.18 (21%) in optB88-vdW and 0.27 (30%) in RPBE. These are too few for a pass.", "A lower arrangement may exist. A fragment that is no step's reactant has seldom had such a start.", "Of 161 random states and tops on covered faces, a search twice as long from another seed found one lower by over 0.1 eV for 29 (18%), by 1.12 eV at most, and only a higher one for 25. It found one for 1 of the 2 that had none.", "In 14 random cases with no spin in the narrower cells, VASP's r²SCAN+rVV10 gave the saddles' heights over their two ends within 0.008 eV of this program's on average (1.0% of their mean size), and 0.04 eV at worst."], "search": "The learned potential PET-MAD relaxed 56 starts, and then 32 changes to the lowest. The starts brought the free molecule down onto the layer or into a hole in it, or took its poses from the clean face, so a lower form may lie behind a barrier. One more had DFT's state on the clean face, held while the spectators settled. Some were set aside, as it broke up (1 start). Another learned potential relaxed the lowest again. DFT relaxed 5 of the proposed structures.", "reaction": "RhH(CO)4(g) → RhH(CO)4*", "its_energy_eV": {"covered": {"rev-vdW-DF2": -2.58, "r²SCAN+rVV10": -3.31, "optB88-vdW": -2.61, "RPBE": 0.07, "range": "3.38 eV, 158% of their mean size (0.73 eV without RPBE)", "signs": "differ, but only by RPBE's"}, "clean": {"rev-vdW-DF2": -3.74, "r²SCAN+rVV10": -4.4, "optB88-vdW": -3.64, "RPBE": -2.0}}, "rise_from_the_clean_face_eV": {"rev-vdW-DF2": 1.16, "r²SCAN+rVV10": 1.09, "optB88-vdW": 1.03, "RPBE": 2.07, "range": "1.04 eV, 78% of their mean size (0.13 eV without RPBE)", "signs": "agree"}, "entrance": "PET-MAD pressed the molecule through the layer onto the slab and lifted it off in several ways, and DFT relaxed only the highest point of the lowest one or two, with the height of its centre held and springs that keep its bonds from stretching far, which can raise it. A point whose layer then moved by over 0.8 Å is passed over, so the easiest way in may be lower. It lay 5.0 Å from the slab, and at -0.33 eV against the free molecule in rev-vdW-DF2. So no clear barrier over the gas was seen, but the potential may hide one further in.", "in_rev-vdW-DF2": {"bonded": "Rh to 3 Rh; C to 3 Rh; C to 1 Rh; H to 1 Rh", "bonded_on_the_clean_face": "Rh to 3 Rh; C to 1 Rh (×3); H to 3 Rh", "bonds_to_the_slab_Å": {"Rh1–Rh(s)": [2.77, 2.85, 2.93], "C4–Rh(s)": [2.05, 2.08, 2.08], "C8–Rh(s)": [1.98], "H10–Rh(s)": [1.7]}, "own_bonds_Å": {"Rh1–C2": 1.94, "C2–O3": 1.14, "C4–O5": 1.2, "Rh1–C6": 1.92, "C6–O7": 1.14, "Rh1–C8": 2.02, "C8–O9": 1.18, "Rh1–H10": 1.75}, "bader_charge_e": -0.01, "bader_charges_e": {"Rh1": 0.59, "C2": 1.08, "O3": -1.05, "C4": 0.7, "O5": -1.05, "C6": 1.09, "O7": -1.04, "C8": 0.86, "O9": -1.07}, "work_function_eV": {"the_layer_alone": 7.17, "with_it": 6.4}, "wavenumbers_cm-1": "51 58 71 93 96 112 131 137 208 218 249 348 354 358 373 380 385 397 413 430 463 473 522 564 1264 1454 1641 1814 2070 2107", "to_the_nearest_spectators_Å": ["C2–O(l) 2.79", "H10–C(l) 2.83", "C4–C(l) 2.83"], "structure_Å": "Rh1 0.00 0.00 2.37; C2 0.15 1.43 3.68; O3 0.14 2.09 4.60; C4 2.50 0.06 1.36; O5 2.45 -0.01 2.56; C6 -0.32 -1.20 3.83; O7 -0.49 -1.90 4.71; C8 -1.91 0.53 1.97; O9 -2.77 0.63 2.76; H10 -0.13 -1.56 1.58; Rh(s) -0.18 -1.39 -0.12; Rh(s) -1.55 0.89 0.05; Rh(s) 1.15 0.88 0.00; Rh(s) 3.87 0.91 0.06; Rh(s) 2.50 -1.42 -0.07; O(l) 1.09 3.80 2.56; C(l) -0.12 -4.39 1.43; C(l) 3.83 2.55 1.45"}, "doubts": ["Some of these results are doubtful; see the notes after them."], "notes_on_the_results": {"doubts": ["RhH(CO)4* has a ligand that touches its Rh only by another atom than the usual C, which is 2.70 Å away.", "RhH(CO)4* has a pose 0.34 eV lower in rev-vdW-DF2 that counts as broken, though its Rh–O distance is only 2.60 Å, so its energy depends on where a bond is taken to end.", "RhH(CO)4* is 0.54 eV higher in rev-vdW-DF2 in the lowest pose found with no bond past the usual limit.", "In rev-vdW-DF2 1 of 5 starts of RhH(CO)4* didn't stay as they were. The lowest of those became RhH(CO)3* + CO*, 0.34 eV below the given state, which may be short-lived.", "RhH(CO)4* on the clean face is 0.26 eV higher in rev-vdW-DF2 in the lowest pose found with no bond past the usual limit.", "In rev-vdW-DF2 3 of 5 starts of RhH(CO)4* on the clean face didn't stay as they were. The lowest of those became RhH(CO)3* + CO*, 0.46 eV below the given state, which may be short-lived.", "On PET-MAD 87 of 112 starts of RhH(CO)4* on the clean face broke up, so it may split as it lands. Its state is only the lowest that stayed whole."]}, "run_times": ["a search for a fragment's layers with the learned potential PET-MAD (104 atoms): 1,546 s on 16 vCPUs (AMD EPYC).", "anneals by molecular dynamics, and relaxations with a learned potential, and not DFT (80 atoms): 103 s on one shared H100.", "relaxations with a learned potential, and not DFT, 2 runs (80 to 90 atoms): 1 to 2 s each on one shared H100.", "rev-vdW-DF2 relaxation of a slab in our DFT code, 9 runs (80 to 90 atoms): 43 to 519 s each on 16 vCPUs (AMD EPYC, Intel Xeon).", "rev-vdW-DF2 single point on a slab in our DFT code, with a search for lower electronic states, 6 runs (80 to 90 atoms): 28 to 1,215 s each on 16 vCPUs (AMD EPYC, Intel Xeon).", "a search for a fragment's poses with the learned potential PET-MAD (74 atoms): 1,387 s on 16 vCPUs (AMD EPYC).", "a search for a fragment's poses among spectators with the learned potential PET-MAD (90 atoms): 781 s on 16 vCPUs (AMD EPYC).", "a search for spectators' places around a held fragment with the learned potential PET-MAD (90 atoms): 126 s on 16 vCPUs (AMD EPYC).", "r²SCAN+rVV10 single point on a slab in our DFT code, with a search for lower electronic states, 4 runs (80 to 90 atoms): 123 to 610 s each on 16 vCPUs (AMD EPYC, Intel Xeon).", "optB88-vdW single point on a slab in our DFT code, with a search for lower electronic states, 4 runs (80 to 90 atoms): 46 to 133 s each on 16 vCPUs (AMD EPYC, Intel Xeon).", "RPBE single point on a slab in our DFT code, with a search for lower electronic states, 4 runs (80 to 90 atoms): 36 to 126 s each on 16 vCPUs (AMD EPYC, Intel Xeon).", "rev-vdW-DF2 force constants of an adsorbate by finite differences in our DFT code, 2 runs (90 atoms): 549 to 1,583 s each on 16 vCPUs (AMD EPYC, Intel Xeon).", "rev-vdW-DF2 relaxation with a molecule's height held in our DFT code, with the learned potential PET-MAD choosing the steps, 2 runs (90 atoms): 177 to 369 s each on 16 vCPUs (AMD EPYC, Intel Xeon)."]}